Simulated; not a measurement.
{"formula": "Mg2SiO4", "space_group": "Cmc2_1", "property": "phonon spectrum", "method": {"name": "harmonic phonons by finite displacements in r²SCAN", "program": "The DFT code for the forces and phonopy 4.13 for the interpolation, with our own scripts for the force constants and sums", "known_error": "In our tests of r²SCAN on insulators without moments, the highest optical frequency at Γ, without any longitudinal shift, was typically 1.3% from the measured one (91 crystals) and the entropy at 298 K 1.2% (62), with nine in ten within about 6 and 4%, but one soft polar mode was 30% too low."}, "notes": ["The force constants are from frozen waves at 12 distinct wavevectors, on a superlattice that is at least 11 Å across.", "The LO–TO splitting is from Born charges and ε∞ found by perturbation theory with r²SCAN.", "The optical frequencies at Γ are without the shift of the longitudinal modes.", "The sums over the modes are given whether or not the crystal survives to each temperature, and leave out anharmonicity and thermal expansion.", "An instability between the calculated wavevectors could be missed, as could a weak one to a uniform strain.", "The Debye temperature is that of a Debye spectrum with the same mean frequency, and can lie far from the usual one, which rests on the sound waves.", "The dispersion's lines are in the reciprocal axes of the conventional cell, and run from Γ up to the wave that doubles the primitive cell. A point with * is interpolated, which is least sure for the lowest branches, and can make a real mode imaginary. At ζ = 0 the longitudinal modes have their shift for that direction.", "Wavevectors q are in the reciprocal axes of the conventional cell. After ≡ comes the shortest equivalent one.", "The remaining notes are on the crystal's structure and ground state.", "The gap in r²SCAN is typically 20 to 30% too narrow, by our tests."], "structure": {"cell": {"a": 2.765, "b": 9.376, "c": 9.366}, "sites": [["Mg", "4a", 0, 0.1091, 0], ["Mg", "4a", 0, 0.3613, 0.169], ["Si", "4a", 0, 0.373, 0.8143], ["O", "4a", 0, 0.0061, 0.253], ["O", "4a", 0, 0.2477, 0.361], ["O", "4a", 0, 0.2946, 0.642], ["O", "4a", 0, 0.4548, 0.9776]], "relaxed_in": "r²SCAN", "starting_structure": "a calculated one from the Materials Project"}, "values": {"has_imaginary_modes": false, "highest_frequency_cm-1": 931, "optical_frequencies_at_gamma_cm-1": [104, 141, 207, 214, 237, 243, 247, 248, 253, 280, 317, 356, 364, 370, 386, 390, 392, 406, 413, 424, 453, 472, 483, 522, 524, 530, 547, 585, 591, 623, 630, 647, 653, 664, 670, 728, 782, 786, 899], "highest_longitudinal_frequency_at_gamma_cm-1": 931, "frequencies_at_zone_boundary_cm-1": {"q = (0, 0, 1/2)": [70, 70, 106, 106, 169, 169, 225, 225, 251, 251, 256, 256, 302, 302, 360, 360, 388, 388, 402, 402, 416, 416, 450, 450, 478, 478, 527, 527, 552, 552, 565, 565, 637, 637, 658, 658, 692, 692, 759, 759, 917, 917], "q = (1, 0, 0) ≡ (0, 1, 0)": [75, 138, 155, 166, 180, 188, 212, 215, 230, 240, 263, 271, 306, 318, 328, 351, 361, 363, 363, 370, 399, 415, 442, 462, 468, 484, 528, 533, 535, 547, 561, 562, 608, 617, 669, 680, 736, 762, 786, 821, 853, 856], "q = (1, 0, 1/2) ≡ (0, 1, 1/2)": [108, 108, 143, 143, 202, 202, 214, 214, 232, 232, 267, 267, 323, 323, 351, 351, 356, 356, 363, 363, 414, 414, 432, 432, 472, 472, 530, 530, 541, 541, 552, 552, 646, 646, 694, 694, 721, 721, 779, 779, 872, 872], "q = (1/2, 1/2, 0)": [116, 145, 238, 242, 270, 280, 305, 310, 344, 352, 358, 376, 387, 394, 401, 408, 431, 439, 443, 450, 470, 481, 484, 496, 505, 507, 521, 536, 543, 571, 588, 593, 641, 648, 652, 654, 694, 698, 724, 731, 753, 782], "q = (1/2, 1/2, 1/2)": [129, 129, 244, 244, 276, 276, 303, 303, 352, 352, 372, 372, 391, 391, 399, 399, 420, 420, 456, 456, 474, 474, 502, 502, 513, 513, 531, 531, 533, 533, 599, 599, 642, 642, 658, 658, 691, 691, 726, 726, 770, 770]}, "dispersion_cm-1": {"(ζ, 0, 0)": {"ζ = 0": [0, 0, 0, 104, 141, 207, 214, 237, 244, 248, 253, 253, 280, 317, 356, 370, 383, 390, 392, 406, 413, 424, 453, 472, 483, 520, 521, 524, 547, 585, 591, 623, 630, 647, 653, 664, 670, 728, 782, 786, 820, 899], "ζ = 1/2": [115, 145, 232, 255, 275, 277, 298, 306, 342, 356, 368, 374, 383, 394, 407, 417, 425, 438, 441, 451, 458, 471, 478, 507, 508, 519, 528, 532, 539, 549, 594, 612, 635, 645, 653, 655, 690, 701, 724, 732, 753, 780], "ζ = 1": [75, 138, 155, 166, 180, 188, 212, 215, 230, 240, 263, 271, 306, 318, 328, 351, 361, 363, 363, 370, 399, 415, 442, 462, 468, 484, 528, 533, 535, 547, 561, 562, 608, 617, 669, 680, 736, 762, 786, 821, 853, 856]}, "(0, ζ, 0)": {"ζ = 0": [0, 0, 0, 104, 141, 207, 214, 237, 243, 247, 253, 265, 282, 317, 356, 364, 386, 387, 390, 392, 406, 424, 438, 472, 483, 509, 521, 524, 530, 555, 585, 599, 623, 647, 647, 664, 665, 728, 775, 786, 855, 914], "ζ = 1/2": [54, 106, 122, 144, 174, 196, 203, 211, 229, 253, 253, 266, 266, 323, 357, 362, 363, 368, 372, 376, 414, 426, 457, 466, 484, 496, 528, 533, 539, 540, 561, 570, 614, 627, 661, 666, 711, 752, 779, 811, 843, 893], "ζ = 1": [75, 138, 155, 166, 180, 188, 212, 215, 230, 240, 263, 271, 306, 318, 328, 351, 361, 363, 363, 370, 399, 415, 442, 462, 468, 484, 528, 533, 535, 547, 561, 562, 608, 617, 669, 680, 736, 762, 786, 821, 853, 856]}, "(0, 0, ζ)": {"ζ = 0": [0, 0, 0, 104, 169, 207, 230, 243, 247, 248, 253, 280, 298, 317, 356, 364, 370, 386, 390, 397, 413, 423, 453, 460, 472, 483, 522, 524, 530, 547, 586, 591, 625, 630, 653, 664, 670, 714, 742, 782, 899, 931], "ζ = 1/4*": [37, 54, 88, 95, 149, 212, 230, 236, 240, 249, 252, 269, 299, 308, 357, 362, 386, 387, 389, 399, 412, 422, 451, 455, 474, 482, 525, 529, 531, 552, 577, 579, 631, 634, 657, 662, 675, 708, 747, 775, 905, 927], "ζ = 1/2": [70, 70, 106, 106, 169, 169, 225, 225, 251, 251, 256, 256, 302, 302, 360, 360, 388, 388, 402, 402, 416, 416, 450, 450, 478, 478, 527, 527, 552, 552, 565, 565, 637, 637, 658, 658, 692, 692, 759, 759, 917, 917]}}, "density_of_states": {"bin_width_cm-1": 50, "percent_of_modes": [0, 1, 4, 3, 6, 7, 7, 11, 11, 8, 11, 6, 6, 7, 4, 4, 2, 1, 0]}, "mean_frequency_cm-1": 460, "mean_frequency_by_element_cm-1": {"Mg": 338, "Si": 481, "O": 516}, "debye_temperature_of_the_mean_frequency_K": 882, "widest_gap_cm-1": 0, "zero_point_energy_meV_per_atom": 85.5, "vibrational_free_energy_meV_per_atom": {"50 K": 85, "100 K": 85, "200 K": 81, "298 K": 71, "600 K": 9, "1000 K": -127}, "vibrational_entropy_J_per_K_mol_atoms": {"50 K": 0.3, "100 K": 1.6, "200 K": 6.8, "298 K": 12.5, "600 K": 26.4, "1000 K": 38.2}, "isochoric_heat_capacity_J_per_K_mol_atoms": {"50 K": 0.8, "100 K": 3.9, "200 K": 11.6, "298 K": 16.7, "600 K": 22.3, "1000 K": 23.9}, "isochoric_specific_heat_at_298_K_J_per_g_K": 0.83, "mean_on_site_force_constant_N_per_m": {"Mg": 193, "Si": 456, "O": 277}, "rms_displacement_along_one_axis_at_298_K_Å": {"Mg": 0.075, "Si": 0.056, "O": 0.063}, "rms_displacement_along_one_axis_at_0_K_Å": {"Mg": 0.05, "Si": 0.04, "O": 0.049}, "rms_displacement_by_axis_at_298_K_Å": {"Mg": {"a": 0.064, "b": 0.069, "c": 0.09}, "Si": {"a": 0.06, "b": 0.057, "c": 0.052}, "O": {"a": 0.065, "b": 0.063, "c": 0.063}}}, "measured": ["Measured on Mg2SiO4 (forsterite, Pnma): Debye temperature 760 K (single crystal, from elastic constants).", "Measured on Mg2SiO4 (forsterite, Pnma): Debye temperature 763 K.", "Measured on Mg2SiO4 (forsterite, Pnma): Debye temperature 757 K (298 K, from elastic constants, from room-temperature elastic moduli).", "Measured on Mg2SiO4 (forsterite, Pnma): heat capacity 119.1 J/(mol K), or 17.01 J/(K·mol of atoms) (300 K).", "Measured on Mg2SiO4 (forsterite, Pnma): heat capacity 118 J/(mol K) (298 K).", "Measured on Mg2SiO4 (spinel, Fd-3m): highest zone-centre phonon 837 cm⁻¹ (powder, micro-Raman).", "Measured on Mg2SiO4 (Pnma): standard entropy 22.7 cal/(mol K) (298 K).", "Measured on Mg2SiO4 (forsterite, Pnma): standard entropy 95.14 J/(mol K), or 13.59 J/(K·mol of atoms) (298 K).", "Measured on Mg2SiO4 (Pnma): standard entropy 95.14 J/(mol K) (single crystal, 298.15 K)."], "ground_state": {"method": "r²SCAN", "program": "dft", "energy_above_hull_meV_per_atom": 208, "magnetic_order": "none"}, "notes_on_the_results": {"notes": ["The zone's boundary is listed only where a wave doubles the cell. The softest mode there has 45% of its kinetic energy on O, 31% on Mg and 23% on Si, and moves the atoms mostly along a.", "The spectrum has no gap wider than 6 cm⁻¹.", "The remaining notes are on the crystal's structure and ground state.", "The crystal lies 208 meV per atom above another structure of this formula, a measured one (COD 9014297) in space group Pnma."]}, "run_times": {"this_property": ["r²SCAN single point, 29 runs (14 atoms, 96 k-points): 15 to 27 s each on 4 vCPUs (AMD EPYC), summing to 9.4 min.", "r²SCAN single point, 218 runs: from 7 s (28 atoms, 48 k-points) to 43 s (56 atoms, 24 k-points) on 16 vCPUs, summing to 63 min.", "r²SCAN DFPT permittivity and Born charges with their ground state (14 atoms, 80 k-points, further k-points of its own for the field's response): 10 s on 16 vCPUs (AMD EPYC).", "phonopy, phonon spectrum and thermal properties from given force constants (14 atoms): 6 s on 4 vCPUs (AMD EPYC).", "phonopy, phonon density of states from given force constants (14 atoms): 4 s on 4 vCPUs (AMD EPYC).", "phonopy, phonon dispersion from given force constants (14 atoms): 2 s on 4 vCPUs (AMD EPYC).", "Together these used 17 vCPU-hours."]}}